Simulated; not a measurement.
{"formula": "LaAu2Ga3", "space_group": "C2/m", "property": "Bader charges", "method": {"name": "r²SCAN, with Bader's analysis of the density", "program": "our DFT code", "known_error": "In our tests on over 100 crystals, our DFT code's and VASP's mean charges of an element differed by 0.01 e in the median, and by about 0.3 e at most, in perchlorates, where our DFT code's match a calculation with all the electrons."}, "notes": ["Sites are numbered by element in the order of the structure's list, and are given only where an element's atoms differ by 0.05 e or more.", "A Bader charge is not an oxidation state: in a salt it's usually smaller, and in an alloy it also counts how the atoms share the space.", "Our own script averages the atoms' charges, and gives any maximum of the density on a bond between two like atoms of a non-metal or metalloid to those atoms.", "Electrons between the atoms, as in an electride, count as an atom's unless the density has a maximum there.", "The values leave out spin–orbit coupling."], "caution": "The crystal's structure or ground state is in some doubt; see the notes after the results.", "structure": {"cell": {"a": 15.771, "b": 4.431, "c": 7.746, "beta": 113.2}, "sites": [["La", "4i", 0.1469, 0, 0.0977], ["Au", "4i", 0.175, 0, 0.6433], ["Au", "4i", 0.4824, 0, 0.8101], ["Ga", "4i", 0.0074, 0, 0.3447], ["Ga", "4i", 0.3194, 0, 0.5504], ["Ga", "4i", 0.3583, 0, 0.2118]], "relaxed_in": "r²SCAN", "starting_structure": "a calculated one from the Alexandria database"}, "values": {"mean_charges_e": {"La": 1.56, "Au": -1.13, "Ga": 0.23}, "charges_of_unlike_sites_e": {"Ga1": 0.33, "Ga2": 0.32, "Ga3": 0.06}, "mean_basin_volumes_Å3": {"La": 22.8, "Au": 25.2, "Ga": 17.1}}, "ground_state": {"method": "r²SCAN", "program": "our DFT code", "energy_above_hull_meV_per_atom": 84, "magnetic_order": "none"}, "notes_on_the_results": {"notes": ["The remaining notes are on the crystal's structure and ground state.", "The crystal's relaxation moved far from the starting structure."]}, "run_times": {"this_property": ["Our DFT code, r²SCAN single point with Bader charges (12 atoms, 384 k-points): 40 s on 16 vCPUs (Intel Xeon)."]}}